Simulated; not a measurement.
{"conductor": "TiSi2 (C54)", "space_group": "Fddd", "boundary": "(210) twin boundary", "disorientation_deg": 32, "series": ["The resistance of grain boundaries in TiSi2 (C54): twins by 180° about the boundary's normal", "The resistance of the (210) twin boundary in C54 conductors"], "method": "Landauer transmission at zero bias between two semi-infinite perfect crystals, from plane-wave PAW DFT in our DFT code, in r²SCAN, PBEsol and LAK (the meta-GGA of Lebeda, Aschebrock and Kümmel), all on one structure. The junction's potential comes from a slab of 251 atoms, with about 15 Å or more of each crystal, k-points that span 57 Å or more, Fermi–Dirac occupations at 300 K and no search for lower electronic states. Each crystal's potential comes from a bulk run of its own. The plane waves fade out smoothly around 360 eV in r²SCAN, 330 eV in PBEsol and 570 eV in LAK. The conductance per area, G, is averaged over the electrons' energies at 300 K, with the atoms at rest, and is summed over 360 inequivalent k-points in r²SCAN, which the program refined. With G₁ and G₂ the perfect crystals' ballistic conductances, the specific resistance is 1/G − (1/G₁ + 1/G₂)/2, a formula that takes the arriving electrons' directions to be randomised. 1 fΩ m² is 10⁻¹⁵ Ω m². In r²SCAN, PBEsol and LAK we left out the program's second self-consistent run, at 300 K and on refined k-points.", "structure_found_by": "The clean boundary is flat, ordered and at 0 K. 6,044 trials on interatomic potentials, ranked by the learned potential PET-MAD, proposed its forms, at the crystal's own composition. r²SCAN relaxed the best in a periodic bicrystal, whose boundaries are about 12 Å apart, and this is the lowest that ended soundly, or the simplest that ties with it. It was then set between two perfect crystals at r²SCAN's lattice, which were held at the offset of that bicrystal's grains, and r²SCAN relaxed the 18 Å between them again, in a slab with about 7 Å or more of each.", "tests": "On 15 ordered grain boundaries in 11 conductors, 25 Å of each crystal in the slab changed the resistance by at most 0.5%. Relaxing a region about 10 Å thicker around each of those boundaries changed its resistance by at most 2%. As a second code, SIESTA with TBtrans repeated 200 of our smaller ordered boundaries in PBEsol, on the same structures and by the same formula. Of those, 95 had a guest, and 183 were drawn at random. It gave no result on 2 more. Our DFT code's whole resistance differed from SIESTA's by a median 1.3%, and by at most 20%.", "lab_check": "We found no usable measurement of the resistance of a boundary or fault in such a compound. On elemental metals' clean boundaries this method missed its lab check, as in earlier studies, since real polycrystals resisted up to several times as much.", "results": {"r²SCAN": {"specific_resistance_fOhm_m2": 2.24, "conductance_per_fOhm_m2": 0.2672, "perfect_crystal's_ballistic_conductance_per_fOhm_m2": 0.665, "percent_of_channels_reflected": 59.8, "program's_estimate_of_the_k_sum's_error_in_the_conductance_percent": 0.8}, "PBEsol": {"specific_resistance_fOhm_m2": 2.22, "conductance_per_fOhm_m2": 0.2683, "perfect_crystal's_ballistic_conductance_per_fOhm_m2": 0.665, "percent_of_channels_reflected": 59.6, "program's_estimate_of_the_k_sum's_error_in_the_conductance_percent": 0.7}, "LAK": {"specific_resistance_fOhm_m2": 2.21, "conductance_per_fOhm_m2": 0.2696, "perfect_crystal's_ballistic_conductance_per_fOhm_m2": 0.669, "percent_of_channels_reflected": 59.7, "program's_estimate_of_the_k_sum's_error_in_the_conductance_percent": 0.8}}, "range_across_methods_as_percent_of_their_mean": 1.2, "resistivity_that_one_such_boundary_across_a_line_every_10_nm_would_add_uOhm_cm": {"r²SCAN": 22.4, "PBEsol": 22.2, "LAK": 22.1}, "copper_calculated_likewise": {"boundary": "Σ5 (210)[001] symmetric tilt boundary", "specific_resistance_fOhm_m2": {"r²SCAN": 0.142, "PBEsol": 0.14, "LAK": 0.146}, "this_boundary's_over_that": {"r²SCAN": 16, "PBEsol": 16, "LAK": 15}}, "the_boundary": {"about": "In r²SCAN, for the clean boundary in the periodic bicrystal. A bond joins unlike atoms within 3.47 Å. An atom is disturbed if its neighbours lie, as a root mean square, over a tenth of the shortest bond from their places in either grain.", "lattice_constants_A": [4.779, 8.228, 8.521], "energy_J_m2": 1.675, "excess_volume_A3_per_A2": 0.33, "repeat's_area_A2": 73.0, "the_boundary's_plane_is": "no mirror or glide plane", "disturbed_atoms_per_nm2": 41.1, "net_bonds_missing_per_nm2": 5.5, "shortest_distances_A": {"bicrystal": {"Si–Si": 2.41, "Si–Ti": 2.45, "Ti–Ti": 2.89}, "bulk": {"Si–Si": 2.52, "Si–Ti": 2.55, "Ti–Ti": 3.19}}}, "its_electrons": {"method": "r²SCAN", "percent_reflected_at_0.15_eV_below_the_Fermi_level_at_it_and_0.15_eV_above": [60, 60, 58], "least_and_most_Bader_charge_e": {"between_the_crystals": {"Si": [-0.9, -0.47], "Ti": [1.17, 1.33]}, "in_the_lower_crystal": {"Ti": 1.25, "Si": -0.63}}}, "structure": {"repeat_in_the_plane_A": [[8.5215, 0.0, 0.0], [-4.2607, 8.5679, 0.0]], "lower_crystal": {"fills_the_heights_below_A": 3.195, "vectors_A": [[-8.5215, 0.0, 0.0], [-4.2607, -8.5679, 0.0], [-4.2607, -3.9508, 1.1473]], "atoms_A": [["Ti", 8.538, 4.425, 7.11], ["Ti", 6.408, 6.067, 5.389], ["Si", 4.278, 8.993, 3.295], ["Si", 4.278, 6.425, 4.041], ["Si", 6.408, 8.734, 4.615], ["Si", 6.408, 3.4, 6.164]]}, "atoms_between_A": [["Si", 0.016, 0.426, 3.295], ["Si", 6.406, 4.111, 3.466], ["Ti", 0.015, 7.71, 3.667], ["Si", 2.155, 2.735, 3.862], ["Si", 4.28, 6.42, 4.042], ["Ti", 6.411, 1.448, 4.241], ["Si", 0.01, 5.043, 4.433], ["Si", 2.136, 0.159, 4.611], ["Ti", 4.279, 3.758, 4.815], ["Si", 2.152, 7.356, 5.007], ["Si", 0.032, 2.471, 5.184], ["Ti", -2.118, 6.063, 5.394], ["Si", 4.268, 1.089, 5.572], ["Si", 2.139, 4.781, 5.733], ["Ti", 4.285, 8.366, 5.983], ["Si", 6.418, 3.391, 6.143], ["Si", 0.012, 7.1, 6.318], ["Ti", 2.151, 2.109, 6.557], ["Si", 4.257, 5.7, 6.719], ["Si", 6.409, 0.857, 6.863], ["Ti", 0.011, 4.425, 7.099], ["Si", -2.112, 8.004, 7.336], ["Si", 4.31, 3.122, 7.469], ["Ti", 2.138, 6.742, 7.68], ["Si", 0.032, 1.735, 7.919], ["Si", -2.151, 5.42, 8.029], ["Ti", 4.29, 0.483, 8.254], ["Si", 2.198, 4.098, 8.373], ["Si", 4.298, 7.69, 8.667], ["Ti", 6.419, 2.802, 8.86], ["Si", -0.053, 6.416, 8.953], ["Si", 2.175, 1.507, 9.243], ["Si", 6.508, 0.158, 9.408], ["Ti", 4.292, 5.077, 9.435], ["Si", 0.091, 3.772, 9.659], ["Ti", -2.174, 7.332, 10.014], ["Si", 1.999, 6.146, 10.219], ["Si", 4.304, 2.354, 10.237], ["Ti", 0.141, 1.024, 10.633], ["Si", -0.05, 8.451, 10.758], ["Si", -1.999, 4.723, 10.835], ["Ti", 2.269, 3.742, 10.998], ["Si", 6.486, 2.183, 11.434], ["Si", 2.165, 8.151, 11.804], ["Ti", 0.062, 5.956, 12.099], ["Si", 4.34, 4.946, 12.113], ["Si", 0.071, 3.343, 12.118], ["Si", -2.05, 8.525, 12.366], ["Si", 4.322, 7.375, 12.705], ["Ti", 4.645, 1.144, 12.924], ["Si", 2.207, 2.371, 13.058], ["Ti", 6.413, 3.882, 13.3], ["Si", 2.116, 4.947, 13.428], ["Ti", -0.125, 1.394, 13.711], ["Si", -1.962, 6.465, 13.901], ["Ti", 2.211, 7.707, 14.32], ["Si", 4.329, 3.076, 14.416], ["Si", 0.01, 4.16, 14.572], ["Ti", 4.285, 5.595, 14.78], ["Si", 2.115, 0.504, 14.806], ["Si", 6.348, 1.784, 15.064], ["Si", 0.038, 6.898, 15.222], ["Ti", 2.105, 3.162, 15.509], ["Si", 4.263, 8.142, 15.699], ["Si", -2.191, 4.422, 15.863], ["Ti", 4.242, 0.87, 16.094], ["Si", 2.151, 5.822, 16.235], ["Si", -0.036, 2.116, 16.398], ["Ti", -2.108, 7.09, 16.577], ["Si", 4.219, 3.528, 16.91], ["Si", 2.121, 8.377, 16.997], ["Ti", -0.018, 4.821, 17.173], ["Si", 2.114, 1.209, 17.429], ["Si", 4.271, 6.104, 17.571], ["Ti", 6.371, 2.489, 17.753], ["Si", -0.004, 7.475, 17.971], ["Si", 2.084, 3.785, 18.173], ["Ti", -0.019, 0.193, 18.343], ["Si", -2.131, 5.166, 18.56], ["Si", 4.244, 1.473, 18.725], ["Ti", 2.127, 6.443, 18.906], ["Si", -0.037, 2.845, 19.121], ["Si", -2.143, 7.732, 19.287], ["Ti", 4.243, 4.156, 19.495], ["Si", 6.375, 0.547, 19.695], ["Si", -0.006, 5.428, 19.862], ["Ti", 2.109, 1.836, 20.065], ["Si", 4.245, 6.815, 20.265], ["Si", 6.367, 3.113, 20.442], ["Ti", -0.017, 8.09, 20.64], ["Si", 2.114, 4.502, 20.844], ["Si", -0.016, 0.811, 21.012], ["Ti", -2.146, 5.785, 21.206], ["Si", 4.239, 2.189, 21.413], ["Si", 2.117, 7.07, 21.578]], "upper_crystal": {"fills_the_heights_above_A": 21.683, "vectors_A": [[8.5215, 0.0, 0.0], [4.2607, 8.5679, 0.0], [4.2607, 3.9508, 1.1473]], "atoms_A": [["Ti", -4.278, 4.143, 19.488], ["Ti", -2.147, 2.501, 17.767], ["Si", -0.017, -0.425, 15.674], ["Si", -0.017, 2.143, 16.419], ["Si", -2.147, -0.166, 16.993], ["Si", -2.147, 5.168, 18.542]]}}, "run_times": ["r²SCAN relaxation between two leads, in our DFT code (169 atoms): 155 s on 32 vCPUs (AMD EPYC).", "r²SCAN transmission in our DFT code (251 atoms): 180 s on one H100.", "PBEsol transmission in our DFT code (251 atoms): 174 s on one H100.", "LAK transmission in our DFT code (251 atoms): 271 s on one H100."]}